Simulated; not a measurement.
{"formula": "Y2Si2O7", "space_group": "P2_1/c", "property": "barrier to an ion's migration", "of": {"ion": "Y", "charge": 3, "mechanism": "vacancy", "path": "the easiest"}, "method": {"name": "HSE06 in a supercell, on paths from nudged elastic bands in the learned potential PET-MAD", "program": "The DFT code, with UPET 0.3.1 and ASE 3.30 for the paths", "known_error": "In our tests on 21 barriers of charged defects in insulators, nearly all of them vacancies, HSE06 missed the measured one by 0.16 eV on average and was too low in 17, where r²SCAN missed by 0.13 eV; none of those had a charge of over 2, for which supercells err more."}, "notes": ["The barrier is the least energy, above the lowest form of one isolated vacancy, at which the hops that were found join into an endless path. The energy to make the vacancy, its binding to other defects, and zero-point motion are left out.", "The supercell has 88 atoms and repeats every 10.4 Å, with the crystal's lattice held. The vacancy is made by removing Y³⁺, against a uniform background charge, so no polaron goes with it. A real vacancy may take a lower charge than that. The lattice is r²SCAN's, and HSE06's own could give another barrier. The potential has no notion of charge, so its own energies may be those of another charge.", "The potential's own figures and the size corrections come from structures that the learned potential PET-MAD relaxed and DFT didn't. The potential was trained on r²SCAN, and has no notion of charge.", "Each energy has its own size correction, for the strain between the defect and its periodic copies, which the potential finds in a cell of 264 atoms. By a sum over point charges, the charge's interaction with its copies makes the barrier too high by about 3.0 eV divided by the static permittivity, which wasn't calculated.", "HSE06 samples the supercell's whole zone with one special k-point.", "The search follows a limited number of forms and hops, and can miss a lower path.", "Fixed settings of the search for hops, unless a run says otherwise: BFGS relaxes the defect's forms to 0.015 eV/Å or for 150 steps, whichever comes first. Each hop is first relaxed halfway along, in up to 5 of the roomiest ways past the atoms in between. Only hops that may bear on a barrier, and a few more, get a band, by one of those ways. Another way gets one only if its middle lies below that band's top, so a lower way can be missed. A band starts with 5 to 9 images between its ends, and has springs of 1 eV/Å² and the improved tangent. FIRE moves it to 0.3 eV/Å or for 25 steps, and then, with its top image climbing and looser limits for the others, to 0.04 eV/Å or for 80 steps. A band that passes a resting place is split there. A top image that hasn't settled is then moved on its own, by BFGS. A hop is given up if its ends relax to other places, if over 0.12 eV/Å is left on its top image, or if an atom jumps over 2.2 Å between images. In a larger cell BFGS relaxes each form and saddle to 0.01 eV/Å or for 110 steps, with a saddle kept from moving along its unstable mode, or along its band if none is found. It counts as lost there if its fastest atom's distance to one of its 4 nearest neighbours changes by over 0.3 Å. Any band still running 120 minutes into the search is stopped, and so is any relaxation at 180 minutes.", "Fixed settings of the denser bands in PET-MAD: up to 12 hops that still have no saddle, and may decide the easiest path or the barrier that was asked for, get such bands from two starts, and keep the lower. Those have 7 to 35 images between their ends, whatever number the run has set, and springs of 5 eV/Å². FIRE moves them whole for up to 250 steps, and only then do their top images climb, by BFGS. They are given up 220 minutes into the search, and in this potential the search's other two limits on time are 180 minutes longer than usual.", "Fixed settings of DFT's correction of a hop: it takes up to 10 quasi-Newton steps, which start from the potential's force constants and move no atom over 0.2 Å. They end once the next is predicted to change the energy by under 0.02 eV, or 0.06 after the last that is allowed, and that change is added. A saddle whose first forces reach 0.15 eV/Å (rms) is also tested by a step off it, if any step is left. HSE06 takes its own such steps after the semilocal functional's, from that one's geometry and force constants wherever it has settled the cell.", "The remaining notes are on the crystal's structure and ground state.", "The gap in r²SCAN is typically 20 to 30% too narrow, by our tests."], "values": {"barrier_eV": 1.66, "path_crosses_the_crystal": "along a", "hops_calculated_in_DFT": [{"between": "two Y sites", "length_Å": 4.7, "direction": "along a", "saddle_above_the_lowest_form_eV": 1.66}], "neighbours_of_the_moving_ion": {"at_the_limiting_saddle": "5 O at 2.23 to 2.56 Å, 2 more O at 2.67 to 2.79 Å and 3 Si at 2.88 to 3.11 Å", "nearest_other_atom_there": "O at 3.09 Å", "nearest_O_there_had_they_not_moved": "1.64 to 2.76 Å", "nearest_O_when_it_is_on_its_lattice_site": "6 at 2.25 to 2.33 Å"}, "size_correction_in_the_barrier_eV": -0.08, "by_the_learned_potential_alone": {"barrier_eV": 1.59, "energies_along_the_limiting_hop_without_size_correction_eV": [0.02, 0.41, 1.13, 1.34, 1.34, 1.4, 1.54, 1.67, 1.04, 0.25, 0.02], "limiting_hop_bows_by_Å": 0.2}}, "structure": {"cell": {"a": 4.701, "b": 10.852, "c": 5.595, "beta": 96.09}, "sites": [["Y", "4e", 0.388, 0.1507, 0.5927], ["Si", "4e", 0.1405, 0.6118, 0.3566], ["O", "2a", 0, 0, 0], ["O", "4e", 0.1178, 0.2019, 0.2512], ["O", "4e", 0.2946, 0.5513, 0.135], ["O", "4e", 0.3771, 0.6823, 0.5399]], "relaxed_in": "r²SCAN", "starting_structure": "a calculated one from the Materials Project"}, "ground_state": {"method": "r²SCAN", "program": "dft", "energy_above_hull_meV_per_atom": 0, "magnetic_order": "none"}, "notes_on_the_results": {"notes": ["For comparison, r²SCAN by the DFT code puts the limiting saddle 1.64 eV above the same form of the vacancy, with the same correction for the cell's size, where HSE06 has 1.66.", "On the vacancy as r²SCAN had relaxed it, HSE06 found forces of 0.11 eV/Å (rms), and took 1 step, which moved atoms by up to 0.06 Å. On the saddle as r²SCAN had relaxed it, HSE06 found forces of 0.09 eV/Å (rms), and took 1 step, which moved atoms by up to 0.07 Å.", "Of 9 candidate hops, the potential has a finished band for 3. The search dropped 2 of the 9 beforehand, for lying over about 5 eV halfway or for sliding to another resting place. With no correction for the cell's size, it has the limiting hop's top at 1.67 eV. The lowest hops that this calculation left to the potential are one of 3.62 Å, with its top at 2.07 eV; one of 3.53 Å in the bc plane, at 2.38 eV. Those with no finished band include one of 6.11 Å, whose roughly relaxed middle lies at 3.81 eV.", "HSE06's barrier was sought only for the easiest path. In the semilocal functional, the easiest path takes 1.64 eV, and joining hops into one network in all three directions takes 2.34 eV without a size correction, by a calculation that rests partly on structures which only the potential relaxed.", "In the supercell the potential has 1.67 eV for the saddle that limits its own easiest path, and on the same structures, with no atom moved, a second potential, PET-OMat, has 1.58 eV."]}, "run_times": {"this_property": ["HSE06 single point, 5 runs: from 12 s (22 atoms, 12 k-points) to 66 s (87 atoms, 1 k-point, charged cell) on 16 vCPUs (AMD EPYC), summing to 3.6 min.", "r²SCAN single point, 10 runs: from 6 s (22 atoms, 12 k-points) to 27 s (87 atoms, 1 k-point, charged cell) on 4 vCPUs (AMD EPYC), summing to 3.6 min.", "The learned potential PET-MAD, relaxations and nudged elastic bands for a vacancy's hops, then single points of the smaller cell in PET-OMat (87 atoms, at least 3 paths, minima and saddles relaxed again with 263 atoms): 16 min on 16 vCPUs (AMD EPYC).", "The learned potential PET-MAD, finite-difference Hessian to precondition DFT's steps, 2 runs (87 atoms): 2.4 min each on 4 vCPUs (AMD EPYC).", "Together these used 5.8 vCPU-hours."]}}